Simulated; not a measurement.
{"formula": "Y2InSn3", "space_group": "Cmmm", "property": "electric field gradients and quadrupole couplings", "method": {"name": "r²SCAN", "program": "dft", "known_error": "In our tests on 74 crystals, 83 quadrupole couplings of various elements lay typically 10% from the measured ones, and within 25% four times in five, though small ones can be far off."}, "notes": ["The gradients are for atoms at rest. Vzz is the tensor's principal value of largest size. A coupling is the size of eQVzz/h, for the isotope's tabulated quadrupole moment Q (Stone, IAEA, INDC(NDS)-0833, 2021). A site's number counts its element's sites in the structure's order.", "Spin–orbit coupling is left out, which can move the gradients at and beside In and Sn. In our tests it moved some heavy elements' by next to nothing, and Bi's in Bi₂Se₃ by over half."], "caution": "Some of these results are doubtful; see the notes after them.", "structure": {"cell": {"a": 4.358, "b": 15.506, "c": 4.595}, "sites": [["Y", "4i", 0, 0.3515, 0], ["In", "2c", 0.5, 0, 0.5], ["Sn", "2a", 0, 0, 0], ["Sn", "4j", 0, 0.1801, 0.5]], "relaxed_in": "r²SCAN", "starting_structure": "a calculated one from the Alexandria database"}, "values": {"sites": {"Y": {"Vzz_1e21_V_per_m2": -1.68, "asymmetry": 0.63}, "In": {"Vzz_1e21_V_per_m2": 10.4, "asymmetry": 0.56, "Vzz_axis": "along a", "isotope": "115In", "quadrupole_coupling_size_MHz": 194, "highest_NQR_line_MHz": 31.5}, "Sn1": {"Vzz_1e21_V_per_m2": 23.8, "asymmetry": 0.18}, "Sn2": {"Vzz_1e21_V_per_m2": 21.7, "asymmetry": 0.55}}}, "ground_state": {"method": "r²SCAN", "program": "dft", "energy_above_hull_meV_per_atom": 19, "magnetic_order": "none"}, "notes_on_the_results": {"notes": ["By Löwdin's projections, In's p orbital along the axis of Vzz holds 0.55 electrons, and the two across it 0.72 each on average. These counts move charge from anions to cations, so they compare only between sites with like neighbours, and to about 0.03 electron. In our tests an imbalance of under 0.2 electron followed the gradient poorly.", "At Y, Sn1 and Sn2, a coarser mesh of k-points may change the gradient by up to a quarter, or by 0.04 × 10²¹ V/m² where it is small."]}, "run_times": {"this_property": ["r²SCAN single point with electric field gradients (6 atoms, 2,688 k-points): 15 s on 16 vCPUs (AMD EPYC).", "r²SCAN single point with electric field gradients (6 atoms, 1,120 k-points): 29 s on 4 vCPUs (AMD EPYC).", "r²SCAN single point (6 atoms, 576 k-points): 24 s on 4 vCPUs (AMD EPYC).", "Together these used 7.5 vCPU-minutes."]}}